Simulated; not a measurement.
{"formula": "Rb3OBr", "space_group": "Pm-3m", "property": "orbital make-up of the electronic states", "method": {"name": "r²SCAN+rVV10, with Löwdin's projections of the states", "program": "our DFT code", "known_error": "In our tests on 61 crystals, our DFT code and VASP agreed within 0.05 eV on a centre and 1 point on a share nine times in ten, but another choice of orbitals often changes a share by 10 to 60% of itself, and typically moves a centre by 0.1 eV, or by 0.3 for an early metal's d and 0.7 for a metal's p."}, "notes": ["Our DFT code projects the states on free atoms' orbitals, made orthogonal by Löwdin's method, and our own script averages over energy, so counts and shares are approximate.", "A shell's centre is the mean energy of the middle 80% of its filled states, over all its element's atoms, and its marks are the means around their 10% and 90% points. Its count includes its share of the bonds, so a formally empty shell has one too.", "What a shell has below the lowest energy that is counted, as in the 2s bands of N, O and F, is left out, so its count can be short.", "Energies are from the valence-band top, and states are counted down to −12 eV, or −17 for Rb 4p. A shell may have gaps between its marks, so its centre is a mean and needn't be a level. Weight in a distant band can pull a mark far out, and the centre too.", "The shares of the highest filled and the lowest empty state are means over any states that are degenerate with them. Those within 0.3 eV can differ, since a flatter band nearby can outweigh that state.", "These states are calculated without spin–orbit coupling, which would split Br 4p and Rb 4p.", "The remaining notes are on the crystal's structure and ground state.", "A real form can lie above another if it is made at high pressure or temperature. DFT can also misrank two forms, as r²SCAN puts rutile above anatase, and hcp Co above bcc."], "caution": "Some of these results are doubtful; see the notes after them.", "structure": {"cell": {"a": 5.426}, "sites": [["Rb", "3c", 0, 0.5, 0.5], ["O", "1b", 0.5, 0.5, 0.5], ["Br", "1a", 0, 0, 0]], "relaxed_in": "r²SCAN+rVV10", "starting_structure": "a calculated one from the Materials Project"}, "values": {"filled_shells": {"Rb 4p": {"electrons_per_atom": 6.0, "centre_eV": -11.82, "lower_mark_eV": -12.2, "upper_mark_eV": -11.3}, "O 2p": {"electrons_per_atom": 5.4, "centre_eV": -0.61, "lower_mark_eV": -1.1, "upper_mark_eV": -0.2}, "Br 4p": {"electrons_per_atom": 5.7, "centre_eV": -4.37, "lower_mark_eV": -4.5, "upper_mark_eV": -4.3}}, "shares_within_0.3_eV_of_the_valence_band_top_percent": {"O 2p": 92, "the rest": 8}, "shares_within_0.3_eV_of_the_conduction_band_bottom_percent": {"O 2p": 3, "Br 4p": 1, "the rest": 96}, "shares_of_the_highest_filled_state_percent": {"O 2p": 94, "the rest": 6}, "shares_of_the_lowest_empty_state_percent": {"the rest": 100}}, "ground_state": {"method": "r²SCAN+rVV10", "program": "our DFT code", "energy_above_hull_meV_per_atom": 24, "magnetic_order": "none"}, "notes_on_the_results": {"notes": ["The highest energy at which Rb 4p holds most of the states is −11.15 eV, and the next band begins 6.50 eV above that.", "The rest of the states lies in shells that aren't named, such as most elements' outer s, or in no orbital, as between the atoms. At the conduction-band bottom it is so large that the named shells are a poor description. Most metals' empty p shells aren't projected on, so their neighbours' counts and shares take in part of that weight.", "The remaining notes are on the crystal's structure and ground state.", "The crystal lies 24 meV per atom above another structure of this formula, one built by analogy with a form of Rb₃OCl, in space group Pnma.", "At its size, the gap in r²SCAN+rVV10 is typically 20 to 40% too narrow, by our tests, and can be under half the real one."]}, "run_times": {"this_property": ["Our DFT code, r²SCAN+rVV10 single point with density of states (5 atoms, 6×6×6 k-mesh, 10×10×10 k-mesh for the density of states): 8 s on 4 vCPUs (AMD EPYC)."]}}